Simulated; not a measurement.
{"subject": "Diffusion of C along the coincidence interface of W(110) with N-terminated TiN(111)", "series": ["Solutes and the host's own atoms diffusing along the coincidence interface of W(110) with N-terminated TiN(111), in which the moving element changes", "Diffusion of C along interfaces of W (bcc), in which the liner or cap changes"], "method": "Plane-wave PAW r²SCAN, at a cutoff of 510 eV, with no spin–orbit coupling, zero-point energy, tunnelling or entropy. The periodic cell has 174 sites and one defect, 7.8 Å from its images. Its size is fixed, as are the atoms at its second interface, 12.5 Å away through the W and 8.9 Å on the other side. The perfect crystal's cell has 128 sites, and meshes that are about as dense. A learned potential proposed the defect's forms and the hops between them, some of several atoms at once, from 4.5 Å into the W, where heights are negative, to 1.0 Å beyond the interface. The guest wasn't tried on the sites of the TiN or inside that, where it may lie lower. An optimiser of ours then relaxed on r²SCAN's forces the forms that might be lowest, and the forms and saddles of the lowest routes, aiming at 0.03 eV/Å, on 4 k-points and with a Gaussian smearing of 0.25 eV. Those runs had no spin. Hops in which atoms pass from site to site in a ring round the cell were left out. Each relaxed hop was traced from end to end, in steps that move no atom by more than about 1 Å, so a short one may have no points but its ends and its top. No frequencies were calculated. Each energy is a single point on 28 k-points, with a search for lower electronic states, extrapolated from a smearing of 0.15 eV. There the program solves a few k-points and interpolates to the rest, and the search's trials take a coarser mesh. The other methods are such single points on r²SCAN's deciding structures, on 28 k-points, scaled to their own volume of W: PBEsol (480 eV, lengths × 0.9952) and RPBE (480 eV, lengths × 1.0091). Lengths, charges and moments are r²SCAN's. A route is a chain of hops that carries C on without end, at least partly along the named direction, and its migration barrier is its highest point over that defect's lowest form. Each activation energy counts from the lowest state in its own cell, so where the interface binds the mover it can have a higher one than the crystal and still carry more. An activation energy adds the cost of forming that defect from the lowest state of C in the same cell, with the host's atoms taken from or given to the perfect crystal. C was made to travel only as an interstitial.", "known_errors": "In random cases without a gap, a second search, twice as hard and on another potential, changed the easiest direction's value by 0.03 eV on average (2% of the mean value), and by over 0.1 eV in 4 of 32, and the other direction's by 0.02 eV on average (1% of the mean value), and by over 0.1 eV in 3 of 32. In tests, mostly of metals' grain boundaries, a new search in a cell of about twice the area changed the easiest direction's value by 0.15 eV on average (8% of the mean value), and by over 0.1 eV in 7 of 12, and the other direction's by 0.13 eV on average (6% of the mean value), and by over 0.1 eV in 3 of 11. One ordered boundary or interface at 0 K isn't a real one, which is more disordered and has many routes.", "lab_check": "This sort missed its lab check, of activation energies along wires' interfaces. Differences between liners or caps were off by 0.39 eV, or 128% of their measured size. Real liners and caps are often amorphous, and ours are crystals.", "clean_interface": {"method": "r²SCAN", "surface_cells_of_wire_and_partner": [14, 13], "angle_between_their_shortest_lattice_vectors_deg": 0.8, "wire_strain_percent": 0, "partner_principal_strains_percent": [0.8, -2.2], "wire_thickness_A": 12.5, "partner_thickness_A": 8.9, "wire_atoms_in_a_full_layer": 14, "wire_atoms_added_at_the_interface": -1, "wires_outer_layers": [{"atoms": 13, "spacing_from_the_partners_first_layer_A": 1.28}], "pairs_across_the_interface": {"W-N": {"shortest_A": 2.06, "within_2.8_A": {"pairs_per_nm2": 39.2, "mean_A": 2.14}}, "W-Ti": {"shortest_A": 2.92, "within_3.86_A": {"pairs_per_nm2": 39.2, "mean_A": 3.08}}}, "work_of_separation_J_m2": 4.9, "parted_face": "The faces keep the interface's own arrangement or number of atoms, so they aren't both perfect.", "work_of_adhesion_against_a_perfect_face_J_m2": 4.57, "work_of_parting_one_layer_within_the_wire_J_m2": 6.65, "found_by": "learned potentials' searches over translations and the number of the wire's atoms, with the lowest forms relaxed in r²SCAN. The orientation and termination were chosen, and the interface was kept sharp."}, "in_the_perfect_crystal": [{"defect": "C on a site", "searched": {"PET-MAD": {"starts": 5, "forms": 1}, "r²SCAN": {"forms": 1}}, "forms": [{"form": "A", "C": {"neighbours_A": {"W": [2.12, 2.14, 2.14, 2.14, 2.14]}, "next_atom_beyond_those_A": 3.44, "Voronoi_volume_A3": 13.2, "from_the_nearest_W_site_A": 1.32, "Bader_charge_e": -1.48}, "over_the_lowest_form_eV": {"r²SCAN": 0.0}}], "lowest_form_over_the_lowest_state_of_C_here_eV": {"r²SCAN": 1.44, "PBEsol": 1.28, "RPBE": 1.24}}, {"defect": "C as an interstitial", "searched": {"PET-MAD": {"starts": 18, "forms": 1, "paths": 8}, "r²SCAN": {"forms": 1, "paths": 1}}, "forms": [{"form": "A", "C": {"neighbours_A": {"W": [1.93, 1.93, 2.2, 2.2, 2.2, 2.2]}, "next_atom_beyond_those_A": 3.55, "Voronoi_volume_A3": 9.3, "Bader_charge_e": -1.72}, "over_the_lowest_form_eV": {"r²SCAN": 0.0}}], "lowest_form_over_the_lowest_state_of_C_here_eV": {"r²SCAN": 0.0, "PBEsol": 0.0, "RPBE": 0.0}, "main_hops": [{"hop": 1, "between_forms": ["A", "A"], "atoms_that_move_A": [["C", 1.58]], "C_at_the_top": {"neighbours_A": {"W": [1.98, 1.98, 1.98, 1.99]}, "next_atom_beyond_those_A": 2.84, "Voronoi_volume_A3": 10.2, "Bader_charge_e": -1.51}, "top_over_its_two_ends_eV": {"r²SCAN": [1.61, 1.61]}, "top_over_the_lowest_form_eV": {"r²SCAN": 1.61}}], "lowest_route_in_any_direction": {"hops_in_a_repeat": 2, "repeat_A": 3.17, "highest_hop": 1, "migration_barrier_eV": {"r²SCAN": 1.61, "PBEsol": 1.56, "RPBE": 1.48}}}], "at_the_interface": [{"defect": "C on a site", "searched": {"PET-MAD": {"starts": 43, "forms": 29}, "r²SCAN": {"forms": 6}}, "forms": [{"form": "A", "C": {"height_A": -1.56, "neighbours_A": {"W": [2.08, 2.11, 2.13, 2.14, 2.18]}, "next_atom_beyond_those_A": 2.79, "Voronoi_volume_A3": 11.9, "from_the_nearest_W_site_A": 1.58, "Bader_charge_e": -1.5}, "over_the_lowest_form_eV": {"r²SCAN": 0.0}}], "lowest_form_over_the_lowest_state_of_C_here_eV": {"r²SCAN": 0.7, "PBEsol": 1.11, "RPBE": 0.61}}, {"defect": "C as an interstitial", "searched": {"PET-MAD": {"starts": 224, "forms": 111, "paths": 788}, "r²SCAN": {"forms": 25, "paths": 22, "further_tops_looked_at": 14}}, "forms": [{"form": "A", "C": {"height_A": -1.69, "neighbours_A": {"W": [2.06, 2.08, 2.1, 2.11, 2.16, 2.18]}, "next_atom_beyond_those_A": 2.8, "Voronoi_volume_A3": 9.4, "Bader_charge_e": -1.72}, "over_the_lowest_form_eV": {"r²SCAN": 0.0}}, {"form": "B", "C": {"height_A": -1.69, "neighbours_A": {"W": [2.07, 2.08, 2.09, 2.11, 2.17, 2.18]}, "next_atom_beyond_those_A": 2.79, "Voronoi_volume_A3": 9.4, "Bader_charge_e": -1.72}, "over_the_lowest_form_eV": {"r²SCAN": 0.01}}, {"form": "C", "C": {"height_A": -1.78, "neighbours_A": {"W": [1.99, 2.03, 2.09, 2.13, 2.17, 2.34], "N": [2.53]}, "next_atom_beyond_those_A": 3.19, "Voronoi_volume_A3": 9.5, "Bader_charge_e": -1.66}, "over_the_lowest_form_eV": {"r²SCAN": 0.82}}, {"form": "D", "C": {"height_A": -1.78, "neighbours_A": {"W": [1.99, 2.01, 2.1, 2.15, 2.2, 2.24], "N": [2.53]}, "next_atom_beyond_those_A": 3.46, "Voronoi_volume_A3": 9.3, "Bader_charge_e": -1.67}, "over_the_lowest_form_eV": {"r²SCAN": 1.28}}, {"form": "E", "C": {"height_A": -1.72, "neighbours_A": {"W": [1.99, 2.01, 2.19, 2.23, 2.28, 2.3]}, "next_atom_beyond_those_A": 2.73, "Voronoi_volume_A3": 10.0, "Bader_charge_e": -1.64}, "over_the_lowest_form_eV": {"r²SCAN": 1.37}}, {"form": "F", "C": {"height_A": -2.04, "neighbours_A": {"W": [2.04, 2.07, 2.08, 2.19, 2.23, 2.44]}, "next_atom_beyond_those_A": 2.83, "Voronoi_volume_A3": 10.2, "Bader_charge_e": -1.56}, "over_the_lowest_form_eV": {"r²SCAN": 1.98}}, {"form": "G", "C": {"height_A": -1.73, "neighbours_A": {"W": [1.95, 1.98, 2.2, 2.22, 2.24, 2.24]}, "next_atom_beyond_those_A": 2.72, "Voronoi_volume_A3": 9.6, "Bader_charge_e": -1.7}, "over_the_lowest_form_eV": {"r²SCAN": 2.18}}, {"form": "H", "C": {"height_A": -1.77, "neighbours_A": {"W": [1.92, 1.96, 2.22, 2.24, 2.25, 2.29]}, "next_atom_beyond_those_A": 2.69, "Voronoi_volume_A3": 9.8, "Bader_charge_e": -1.66}, "over_the_lowest_form_eV": {"r²SCAN": 2.76}}], "lowest_form_over_the_lowest_state_of_C_here_eV": {"r²SCAN": 0.0, "PBEsol": 0.0, "RPBE": 0.0}, "main_hops": [{"hop": 1, "between_forms": ["D", "G"], "atoms_that_move_A": [["C", 1.51]], "C_at_the_top": {"height_A": -1.55, "neighbours_A": {"W": [1.96, 1.99, 2.01, 2.22, 2.25]}, "next_atom_beyond_those_A": 2.57, "Voronoi_volume_A3": 10.2, "Bader_charge_e": -1.52}, "top_over_its_two_ends_eV": {"r²SCAN": [1.52, 0.62]}, "top_over_the_lowest_form_eV": {"r²SCAN": 2.8}}, {"hop": 2, "between_forms": ["H", "D"], "atoms_that_move_A": [["C", 2.48]], "C_at_the_top": {"height_A": -1.91, "neighbours_A": {"W": [1.93, 1.94, 2.06, 2.26, 2.27]}, "next_atom_beyond_those_A": 2.85, "Voronoi_volume_A3": 10.7, "Bader_charge_e": -1.54}, "top_over_its_two_ends_eV": {"r²SCAN": [0.19, 1.67]}, "top_over_the_lowest_form_eV": {"r²SCAN": 2.95}}, {"hop": 3, "between_forms": ["E", "C"], "atoms_that_move_A": [["C", 2.45]], "C_at_the_top": {"height_A": -1.16, "neighbours_A": {"W": [1.93, 1.95, 1.95]}, "next_atom_beyond_those_A": 2.34, "Voronoi_volume_A3": 10.4, "Bader_charge_e": -1.38}, "top_over_its_two_ends_eV": {"r²SCAN": [1.64, 2.2]}, "top_over_the_lowest_form_eV": {"r²SCAN": 3.02}}, {"hop": 4, "between_forms": ["F", "H"], "atoms_that_move_A": [["C", 1.36]], "C_at_the_top": {"height_A": -1.62, "neighbours_A": {"W": [1.94, 1.98, 2.12, 2.18, 2.19]}, "next_atom_beyond_those_A": 2.69, "Voronoi_volume_A3": 10.1, "Bader_charge_e": -1.57}, "top_over_its_two_ends_eV": {"r²SCAN": [1.05, 0.27]}, "top_over_the_lowest_form_eV": {"r²SCAN": 3.03}}], "lowest_route_along_[-111]": {"hops_in_a_repeat": 8, "repeat_A": {"[-111]": 7.32, "[1-12]": 2.59}, "highest_hop": 4, "migration_barrier_eV": {"r²SCAN": 3.03, "PBEsol": 3.23, "RPBE": 2.86}}, "lowest_route_along_[1-12]": {"hops_in_a_repeat": 8, "repeat_A": {"[-111]": 7.32, "[1-12]": 2.59}, "highest_hop": 4, "migration_barrier_eV": {"r²SCAN": 3.03, "PBEsol": 3.23, "RPBE": 2.86}}}], "result": {"in the perfect crystal": {"carried_in_r²SCAN_by": "C as an interstitial", "activation_energy_eV": {"r²SCAN": 1.61, "PBEsol": 1.56, "RPBE": 1.48}}, "along [-111]": {"carried_in_r²SCAN_by": "C as an interstitial", "activation_energy_eV": {"r²SCAN": 3.03, "PBEsol": 3.23, "RPBE": 2.86}}, "along [1-12]": {"carried_in_r²SCAN_by": "C as an interstitial", "activation_energy_eV": {"r²SCAN": 3.03, "PBEsol": 3.23, "RPBE": 2.86}}, "segregation_energy_eV_negative_if_bound": {"r²SCAN": -2.17, "PBEsol": -2.02, "RPBE": -1.9}, "easiest_top_over_the_lowest_state_in_the_perfect_crystal_eV": {"r²SCAN": 0.86, "PBEsol": 1.22, "RPBE": 0.96}, "easiest_direction_less_the_perfect_crystal_eV": {"r²SCAN": 1.42, "PBEsol": 1.67, "RPBE": 1.38}, "agreement": "The methods agree on the sign. In r²SCAN, PBEsol and RPBE the activation energy is higher along the interface. They span 0.29 eV, or 17% of the largest.", "with_the_segregation_energy_counted": {"about": "That difference plus the segregation energy is the change in the activation energy of the flux of C, while it's dilute and in equilibrium with the perfect crystal. A strongly bound one soon fills its sites, and then gains less.", "easiest_direction_less_the_perfect_crystal_eV": {"r²SCAN": -0.75, "PBEsol": -0.35, "RPBE": -0.52}, "agreement": "The methods agree on the sign. In r²SCAN, PBEsol and RPBE that flux has a lower activation energy along the interface. They span 0.40 eV, or 53% of the largest."}, "log10_rates": {"about": "The common logarithm of (kT/h) exp(−E/kT), per second, with that activation energy as E. The prefactor is assumed, and entropies and correlation are left out, so it may be off by a few powers of ten.", "at_100_C": {"easiest direction": {"r²SCAN": -28.0, "PBEsol": -30.7, "RPBE": -25.7, "spread": 5.0}, "perfect crystal": {"r²SCAN": -8.9, "PBEsol": -8.2, "RPBE": -7.1, "spread": 1.8}}, "at_400_C": {"easiest direction": {"r²SCAN": -9.5, "PBEsol": -11.0, "RPBE": -8.3, "spread": 2.7}, "perfect crystal": {"r²SCAN": 1.1, "PBEsol": 1.5, "RPBE": 2.1, "spread": 1.0}}}}, "structures": {"of": "C as an interstitial, at the interface, relaxed in r²SCAN", "cell_A": [[7.3182, 2.5874, 0.0], [-1.8296, 12.9369, 0.0], [-1.0014, -1.0254, 21.429]], "interface_at_z_A": 10.71, "symbols": "W W W W W W W W W W W W W W Ti Ti Ti Ti Ti Ti Ti Ti Ti Ti Ti Ti Ti N N N N N N N N N N N N N W W W W W W W W W W W W W W W W W W W W W W W W W W W W W W W W W W W W W W W W W W W W W W W W W W W W W W W W W W W W W W W W W W W W W N N N N N N N N N N N N N Ti Ti Ti Ti Ti Ti Ti Ti Ti Ti Ti Ti Ti N N N N N N N N N N N N N Ti Ti Ti Ti Ti Ti Ti Ti Ti Ti Ti Ti Ti N N N N N N N N N N N N N C", "lowest_form_A": [[0.14, 1.27, 20.3], [2.03, 3.8, 20.24], [0.93, 6.33, 20.18], [-0.01, 8.99, 20.29], [-0.68, 11.68, 20.14], [4.75, 3.86, 20.36], [3.75, 6.35, 20.19], [2.67, 8.92, 20.18], [1.97, 11.6, 20.2], [2.92, 1.26, 20.31], [-0.76, 3.79, 20.21], [-1.88, 6.33, 20.17], [4.62, 11.54, 20.3], [3.88, 14.3, 20.14], [2.37, 3.55, 17.48], [4.05, 0.95, 17.67], [-0.59, 3.53, 17.45], [1.04, 0.9, 17.59], [0.82, 11.27, 17.5], [2.34, 8.73, 17.38], [5.38, 3.43, 17.73], [-2.15, 11.24, 17.52], [-0.59, 8.7, 17.43], [0.89, 6.17, 17.42], [3.78, 11.28, 17.46], [5.28, 8.75, 17.4], [3.82, 6.14, 17.43], [0.68, 2.84, 18.88], [0.8, 12.8, 18.81], [5.16, 5.41, 18.86], [-0.23, -0.15, 18.84], [-0.63, 10.28, 18.65], [0.98, 7.9, 18.76], [3.52, 2.85, 18.96], [3.75, 12.8, 18.76], [-2.06, 7.8, 18.64], [-0.55, 5.39, 18.8], [2.31, 10.33, 18.61], [3.89, 7.94, 18.78], [2.3, 5.41, 18.82], [0.19, 1.02, 1.09], [2.02, 3.61, 1.08], [1.05, 6.17, 1.04], [0.13, 8.74, 1.01], [-0.78, 11.39, 0.99], [4.77, 3.61, 1.11], [3.8, 6.18, 1.06], [2.87, 8.74, 1.02], [1.97, 11.36, 0.99], [2.92, 1.02, 1.07], [6.58, 6.2, 1.1], [5.61, 8.75, 1.02], [4.7, 11.34, 1.0], [3.82, 13.97, 1.03], [2.9, 12.66, 3.28], [6.57, 2.31, 3.3], [5.64, 4.91, 3.31], [4.7, 7.49, 3.29], [3.78, 10.07, 3.26], [0.17, 12.66, 3.29], [1.08, 2.32, 3.31], [0.13, 4.91, 3.29], [-0.8, 7.49, 3.27], [5.64, 12.66, 3.26], [3.82, 2.31, 3.31], [2.88, 4.9, 3.3], [1.94, 7.49, 3.27], [1.04, 10.08, 3.26], [1.98, 11.38, 5.51], [3.82, 13.97, 5.52], [4.72, 3.61, 5.52], [3.76, 6.22, 5.5], [2.86, 8.78, 5.5], [-0.76, 11.38, 5.52], [0.16, 1.04, 5.52], [-0.78, 3.63, 5.52], [5.6, 8.79, 5.51], [4.71, 11.37, 5.51], [2.91, 1.03, 5.54], [1.98, 3.63, 5.52], [1.03, 6.2, 5.52], [0.13, 8.77, 5.5], [1.03, 10.05, 7.72], [2.96, 12.7, 7.78], [3.88, 2.36, 7.76], [2.86, 4.9, 7.78], [1.89, 7.46, 7.78], [-1.68, 10.07, 7.74], [6.67, 2.4, 7.82], [5.54, 5.01, 7.7], [4.64, 7.5, 7.78], [3.73, 10.06, 7.75], [0.27, 12.68, 7.78], [1.09, 2.35, 7.8], [0.11, 4.91, 7.77], [-0.86, 7.46, 7.77], [2.58, 8.72, 10.02], [3.91, 11.26, 10.11], [2.15, 13.8, 10.12], [2.39, 3.44, 10.08], [1.03, 6.07, 10.03], [-0.38, 8.73, 10.07], [5.12, 13.81, 10.11], [5.2, 3.41, 10.03], [3.89, 6.06, 10.04], [0.85, 11.19, 10.13], [1.13, 0.74, 10.1], [-0.55, 3.53, 10.02], [5.48, 8.68, 10.01], [3.66, 13.03, 11.4], [5.38, 10.44, 11.31], [0.74, 12.97, 11.46], [2.38, 10.45, 11.33], [3.95, 7.82, 11.31], [5.35, 5.18, 11.34], [-0.68, 10.47, 11.36], [1.03, 7.84, 11.3], [2.45, 5.2, 11.36], [3.87, 2.61, 11.43], [-0.45, 5.22, 11.35], [0.94, 2.6, 11.37], [-0.48, 0.06, 11.37], [5.47, 1.78, 12.7], [5.21, 12.17, 12.63], [2.51, 1.78, 12.72], [2.23, 12.17, 12.67], [3.82, 9.59, 12.58], [5.35, 6.94, 12.62], [-0.74, 12.15, 12.68], [0.86, 9.58, 12.58], [2.42, 6.96, 12.6], [3.92, 4.35, 12.68], [-0.53, 6.96, 12.57], [0.98, 4.33, 12.66], [-0.45, 1.76, 12.66], [2.17, 13.87, 13.88], [3.76, 11.28, 13.8], [1.03, 0.91, 13.88], [0.8, 11.28, 13.83], [2.36, 8.69, 13.76], [3.88, 6.08, 13.81], [-2.18, 11.28, 13.86], [-0.59, 8.69, 13.77], [0.93, 6.09, 13.78], [2.45, 3.49, 13.87], [5.31, 8.69, 13.76], [-0.5, 3.49, 13.83], [5.4, 3.49, 13.87], [3.94, 2.63, 15.15], [3.68, 12.99, 15.07], [0.97, 2.64, 15.09], [0.72, 13.0, 15.11], [2.32, 10.39, 15.01], [3.85, 7.81, 15.03], [-0.42, 0.06, 15.14], [-0.66, 10.4, 15.03], [0.9, 7.82, 15.02], [2.4, 5.24, 15.05], [5.27, 10.41, 15.02], [-0.54, 5.23, 15.06], [5.35, 5.22, 15.08], [2.49, 1.77, 16.4], [2.25, 12.15, 16.3], [-0.49, 1.76, 16.4], [-0.72, 12.13, 16.33], [0.85, 9.56, 16.22], [2.37, 6.98, 16.23], [5.45, 1.77, 16.39], [-2.1, 9.54, 16.25], [-0.57, 6.98, 16.22], [0.92, 4.39, 16.3], [3.8, 9.56, 16.21], [5.3, 6.97, 16.26], [3.9, 4.36, 16.37], [-0.43, 1.6, 9.02]], "top_of_the_easiest_route_A": [[0.14, 1.27, 20.3], [2.03, 3.8, 20.24], [0.93, 6.33, 20.18], [-0.01, 8.99, 20.29], [-0.68, 11.68, 20.14], [4.75, 3.86, 20.36], [3.75, 6.35, 20.19], [2.67, 8.92, 20.18], [1.97, 11.6, 20.2], [2.92, 1.26, 20.31], [-0.76, 3.79, 20.21], [-1.88, 6.33, 20.17], [4.62, 11.54, 20.3], [3.88, 14.3, 20.14], [2.37, 3.55, 17.48], [4.05, 0.95, 17.67], [-0.59, 3.53, 17.45], [1.04, 0.9, 17.59], [0.82, 11.27, 17.5], [2.34, 8.73, 17.38], [5.38, 3.43, 17.73], [-2.15, 11.24, 17.52], [-0.59, 8.7, 17.43], [0.89, 6.17, 17.42], [3.78, 11.28, 17.46], [5.28, 8.75, 17.4], [3.82, 6.14, 17.43], [0.68, 2.84, 18.88], [0.8, 12.8, 18.81], [5.16, 5.41, 18.86], [-0.23, -0.15, 18.84], [-0.63, 10.28, 18.65], [0.98, 7.9, 18.76], [3.52, 2.85, 18.96], [3.75, 12.8, 18.76], [-2.06, 7.8, 18.64], [-0.55, 5.39, 18.8], [2.31, 10.33, 18.61], [3.89, 7.94, 18.78], [2.3, 5.41, 18.82], [0.16, 1.04, 1.09], [1.98, 3.62, 1.08], [1.01, 6.18, 1.04], [0.1, 8.74, 1.01], [-0.81, 11.4, 0.98], [4.73, 3.62, 1.11], [3.77, 6.19, 1.06], [2.84, 8.74, 1.02], [1.94, 11.37, 0.98], [2.88, 1.03, 1.07], [6.54, 6.22, 1.1], [5.58, 8.76, 1.02], [4.67, 11.34, 0.98], [3.79, 13.98, 1.02], [2.85, 12.68, 3.25], [6.5, 2.34, 3.28], [5.58, 4.93, 3.32], [4.64, 7.5, 3.3], [3.72, 10.07, 3.25], [0.1, 12.68, 3.26], [1.01, 2.34, 3.31], [0.08, 4.92, 3.31], [-0.87, 7.48, 3.26], [5.57, 12.67, 3.24], [3.76, 2.34, 3.3], [2.83, 4.92, 3.31], [1.89, 7.49, 3.28], [0.98, 10.08, 3.23], [1.9, 11.41, 5.44], [3.73, 13.99, 5.48], [4.65, 3.64, 5.53], [3.7, 6.24, 5.55], [2.76, 8.8, 5.5], [-0.88, 11.42, 5.45], [0.07, 1.06, 5.52], [-0.85, 3.64, 5.54], [5.52, 8.79, 5.52], [4.61, 11.37, 5.48], [2.82, 1.06, 5.5], [1.9, 3.65, 5.54], [0.96, 6.22, 5.54], [0.01, 8.76, 5.44], [0.74, 10.2, 7.47], [2.76, 12.68, 7.73], [3.78, 2.38, 7.75], [2.84, 4.93, 7.79], [1.79, 7.56, 7.86], [-1.89, 10.08, 7.7], [6.5, 2.38, 7.76], [5.6, 4.95, 7.78], [4.6, 7.49, 7.81], [3.62, 10.06, 7.76], [0.07, 12.78, 7.75], [1.03, 2.38, 7.77], [0.08, 4.93, 7.8], [-1.0, 7.47, 7.74], [2.87, 8.68, 10.13], [3.99, 11.31, 10.11], [2.17, 13.82, 10.1], [2.44, 3.43, 10.09], [1.09, 6.08, 10.07], [-0.51, 8.73, 10.02], [5.21, 13.84, 10.1], [5.38, 3.43, 10.1], [3.96, 6.01, 10.09], [0.92, 11.22, 10.04], [1.04, 0.85, 10.13], [-0.47, 3.44, 10.08], [5.54, 8.67, 10.07], [3.71, 13.06, 11.36], [5.41, 10.4, 11.37], [0.74, 12.98, 11.38], [2.44, 10.45, 11.33], [4.08, 7.72, 11.45], [5.41, 5.16, 11.4], [-0.58, 10.47, 11.33], [1.04, 7.82, 11.32], [2.48, 5.16, 11.38], [3.93, 2.62, 11.41], [-0.4, 5.18, 11.38], [1.0, 2.6, 11.41], [-0.43, 0.06, 11.41], [5.49, 1.78, 12.69], [5.25, 12.16, 12.61], [2.54, 1.75, 12.69], [2.28, 12.15, 12.64], [3.89, 9.54, 12.62], [5.4, 6.91, 12.68], [-0.69, 12.16, 12.67], [0.9, 9.55, 12.57], [2.46, 6.93, 12.62], [3.95, 4.33, 12.69], [-0.47, 6.94, 12.6], [1.01, 4.31, 12.68], [-0.41, 1.74, 12.7], [2.2, 13.86, 13.87], [3.79, 11.28, 13.79], [1.07, 0.9, 13.88], [0.83, 11.28, 13.81], [2.4, 8.68, 13.77], [3.91, 6.06, 13.85], [-2.15, 11.28, 13.84], [-0.56, 8.69, 13.77], [0.97, 6.08, 13.8], [2.49, 3.48, 13.88], [5.36, 8.67, 13.81], [-0.45, 3.47, 13.87], [5.43, 3.48, 13.88], [3.96, 2.62, 15.16], [3.7, 12.98, 15.07], [1.01, 2.62, 15.1], [0.75, 12.99, 15.1], [2.33, 10.4, 15.0], [3.86, 7.8, 15.05], [-0.4, 0.04, 15.14], [-0.63, 10.4, 15.03], [0.92, 7.82, 15.02], [2.42, 5.23, 15.07], [5.28, 10.41, 15.01], [-0.51, 5.22, 15.07], [5.38, 5.2, 15.11], [2.51, 1.76, 16.4], [2.26, 12.14, 16.3], [-0.47, 1.74, 16.41], [-0.7, 12.12, 16.33], [0.86, 9.56, 16.22], [2.38, 6.97, 16.24], [5.47, 1.76, 16.39], [-2.09, 9.54, 16.25], [-0.56, 6.98, 16.22], [0.93, 4.38, 16.31], [3.81, 9.56, 16.21], [5.31, 6.97, 16.27], [3.91, 4.35, 16.37], [1.31, 9.3, 9.09]]}, "run_times": ["search for forms and paths on the learned potential PET-MAD, 24 runs (128 to 175 atoms): 1 to 3,398 s each on 8 vCPUs (AMD EPYC, AMD EPYC 9755, Intel Xeon).", "search for forms and paths on the learned potential PET-MAD, 2 runs (174 to 175 atoms): 32 to 9,827 s each on 16 vCPUs (AMD EPYC, Intel Xeon Platinum 8259CL).", "force constants on the learned potential PET-MAD, from which DFT's optimiser starts, 17 runs (174 to 175 atoms): 51 to 315 s each on 8 vCPUs (AMD EPYC, AMD EPYC 9755, Intel Xeon).", "r²SCAN relaxations of forms, paths and saddles in the DFT code, 23 runs (174 to 175 atoms): 12 to 417 s each on one H100.", "r²SCAN single point, with a search for lower electronic states, in the DFT code, 15 runs (129 to 175 atoms): 35 to 72 s each on one H100.", "PBEsol stresses of the perfect crystal, for its lattice, in the DFT code (1 atoms): 4 s on 16 vCPUs (AMD EPYC).", "PBEsol single point, with a search for lower electronic states, in the DFT code, 8 runs (128 to 175 atoms): 16 to 42 s each on one H100.", "RPBE stresses of the perfect crystal, for its lattice, in the DFT code (1 atoms): 5 s on 16 vCPUs (AMD EPYC).", "RPBE single point, with a search for lower electronic states, in the DFT code, 8 runs (128 to 175 atoms): 15 to 40 s each on one H100.", "r²SCAN single point, with a search for lower electronic states, in the DFT code, 3 runs (128 to 174 atoms): 710 to 3,331 s each on 16 vCPUs (Intel Xeon).", "PBEsol single point, with a search for lower electronic states, in the DFT code, 2 runs (128 to 174 atoms): 151 to 783 s each on 16 vCPUs (AMD EPYC 9755, Intel Xeon).", "RPBE single point, with a search for lower electronic states, in the DFT code, 2 runs (128 to 174 atoms): 161 to 535 s each on 16 vCPUs (Intel Xeon).", "r²SCAN relaxations of forms, paths and saddles in the DFT code, 3 runs (128 to 129 atoms): 279 to 469 s each on 8 vCPUs (AMD EPYC, AMD EPYC 9755)."]}